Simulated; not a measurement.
{"formula": "V2FeRh", "space_group": "P4/mmm", "property": "magnetic ordering temperature, exchange couplings and magnons", "method": {"name": "r²SCAN linear response, with a classical Monte Carlo", "program": "The DFT code and UppASD 6.0.2"}, "notes": ["The spins are turned slightly, with all the electrons free to relax, and the energy is mapped on E = −Σ J e·e over pairs of unit vectors, so a positive J favours parallel spins.", "The Curie–Weiss temperature is much rougher than an ordering temperature, and can have the wrong sign where couplings compete.", "A coupling's neighbours are the number of such pairs that an atom of its first site has, on average.", "The remaining notes are on the crystal's structure and ground state.", "r²SCAN puts the magnetic metals Cr, Fe and Co too low in energy beside many of their compounds, so one that has been made can seem unstable, most of all where that element is among its competing phases.", "r²SCAN can give a metal moments that are too large, or that the real one lacks, and can choose the wrong order."], "caution": "Some of these results are doubtful; see the notes after them.", "values": {"curie_temperature_K": 723, "mean_field_temperature_K": 1050, "curie_weiss_temperature_K": -687, "model_keeps_the_order": true, "magnon_bandwidth_meV": 448, "spin_wave_stiffness_meV_Å2": 2020, "exchange_stiffness_pJ_per_m": 13, "mean_spins_with_what_they_induce_μB": {"V": 1.56, "Fe": 2.26}, "chief_couplings": [{"pair": "V–Fe", "distance_Å": 2.52, "neighbours": 4, "spins": "opposed", "J_meV": -41.6}, {"pair": "V–V", "distance_Å": 2.89, "neighbours": 1, "spins": "parallel", "J_meV": 1.2}, {"pair": "V–V", "distance_Å": 2.93, "neighbours": 4, "spins": "parallel", "J_meV": -4.2}, {"pair": "V–V", "distance_Å": 3.28, "neighbours": 1, "spins": "parallel", "J_meV": 12.9}, {"pair": "V–V", "distance_Å": 4.11, "neighbours": 4, "spins": "parallel", "J_meV": 1.0}, {"pair": "V–V", "distance_Å": 5.05, "neighbours": 4, "spins": "parallel", "J_meV": 14.6}, {"pair": "V–V", "distance_Å": 5.28, "neighbours": 4, "spins": "parallel", "J_meV": 9.8}, {"pair": "Fe–Fe", "distance_Å": 2.93, "neighbours": 4, "spins": "parallel", "J_meV": 11.0}, {"pair": "Fe–Fe", "distance_Å": 4.14, "neighbours": 4, "spins": "parallel", "J_meV": -8.5}, {"pair": "Fe–Fe", "distance_Å": 6.17, "neighbours": 2, "spins": "parallel", "J_meV": 7.5}]}, "structure": {"cell": {"a": 2.926, "c": 6.171}, "sites": [["V", "2g", 0, 0, 0.2344], ["Fe", "1c", 0.5, 0.5, 0], ["Rh", "1d", 0.5, 0.5, 0.5]], "relaxed_in": "r²SCAN", "starting_structure": "a calculated one from the Alexandria database"}, "ground_state": {"method": "r²SCAN", "program": "dft", "energy_above_hull_meV_per_atom": 121, "magnetic_order": "ferrimagnetic"}, "notes_on_the_results": {"notes": ["In this calculation it is a metal. The moment on Rh (0.13 μB) counts as induced, and not as a spin. Induced moments are by Hirshfeld's partitioning.", "All of one atom's couplings add up to: V +195, Fe +373 meV. In such a sum each counts as positive where it favours this order. The model fades them out between 12 and 24 Å, and each sum is of the faded ones, though the chief couplings are given whole. In the model, parallel spins lie 211 meV per spin above this order, with the structure held.", "In the model this order is stable against every small turn, so no spiral, canting or other order lies lower.", "Couplings that oppose this order cancel 36% of those that favour it. The Monte Carlo's figure is sensitive to errors in that share. In a ferrimagnet the Curie–Weiss temperature describes only the susceptibility far above the transition, and says little about the transition itself.", "The magnons are from linear spin-wave theory without anisotropy. Their stiffness is the geometric mean of three principal values that run from 1800 to 2600 meV Å². The higher magnons would be broadened by the electrons' spin flips.", "The response is on a k-mesh of 1,600 points, with a smearing of 0.1 eV.", "A metal's distant couplings converge slowly. In our test on 142 metals of up to 16 atoms, by the force theorem, a k-mesh 1.5 times as fine, with the couplings faded out by 36 Å, changed the mean-field temperature by a median 1%. It changed those stiffnesses and magnon speeds that we would give as values by a median 3%, and one in ten by over 14%, and it reversed the order's stability against small turns in 9 of the metals."]}, "run_times": {"this_property": ["r²SCAN single point (4 atoms, 294 k-points, spin-polarised, light settings): 7 s on 4 vCPUs (Intel Xeon).", "r²SCAN single point with exchange couplings (4 atoms, 1,600 k-points, spin-polarised): 17 min on 4 vCPUs (Intel Xeon).", "UppASD, classical Heisenberg Monte Carlo temperature scan with the model's ground state and spin waves (3 spins and 4,947 couplings per cell, supercells of some thousands of spins): 12 min on 4 vCPUs (Intel Xeon).", "Together these used 2.0 vCPU-hours."]}}